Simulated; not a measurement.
{"material": "amorphous Sn₅₆In₄₄ oxide", "family": "amorphous oxide semiconductors", "design": {"base": "Sn", "second": "In", "second_percent": 44, "third": null, "third_percent": 0, "fourth": null, "fourth_percent": 0}, "nominal_atomic_percent": {"In": 15.83, "O": 64.03, "Sn": 20.14}, "method": "The learned potential PET-MAD-S 1.6 cooled 6 melts of about 101 atoms (starting temperature 3400 to 4300 K) at 75 to 280 K/ps, with its pressure corrected to DFT's, to 45% of their starting temperature, and then to 300 K in a few ps. r²SCAN+rVV10 then relaxed each glass's atoms and volume at 0 K. Springs kept the hot anions from pairing. So fast a quench leaves more disorder than a real glass has, and the composition may really crystallise or unmix. VASP then calculated the cells in r²SCAN+rVV10 at one k-point, without spin. A cell counts as relaxed if no force is over 0.15 eV/Å. A learned potential proposes how the ions follow a strain or a field, and directions in which it slides are pinned. That can leave one cell's modulus a fifth too high. The moduli are Voigt's averages, an upper bound. Neighbours are counted within 1.32 times the cation's usual distance to its three nearest anions, and their means are over the cations. The mean bond length averages each kind of bond's median. The formation energy is from the elements' crystals and molecules, whose runs had their own cutoff and k-meshes, with no correction. The electrons' responses are plain r²SCAN's. ε∞ is from our DFT code, by perturbation theory on a 3×3×3 mesh, with the cells as VASP had relaxed them. The ions' part of κ is VASP's, with Born charges from a finite field at one k-point. The spectrum is VASP's, of independent electrons on a 3×3×3 mesh, with the empty bands raised by HSE06's shift. Tauc's line is fitted where α is 30,000 to 200,000 per cm, and no gap is given where it ends well below the cells' lowest transitions. The index is at 633 nm, from our DFT code's ε∞, with that spectrum's dispersion.", "check_against_measurements": {"summary": "Against measurements on dense films and bulk glasses of oxides and oxynitrides, this method's mean error, and its root-mean-square error in a change, were: density 1% low and 5% (45 cases); Young's modulus 18% low and 21% (29 cases); index 1% high and 3% (34 cases); dielectric constant κ 3% low and 37% (76 cases); Tauc gap 13% low and 23% (31 cases, and 1 with no value). Over amorphous materials of all sorts, they were 1% high and 2% for 50 bond lengths, and 1% high and 13% for 53 coordination numbers. No formation energy or thermal conductivity was compared. Those cases had ε∞ from VASP's finite field at one k-point, so the index and κ with our DFT code's ε∞ haven't been compared with measurements.", "properties": {"density": {"bar": "met", "least_change_taken_as_resolved": "12%"}, "Young's modulus": {"bar": "missed, with an error in a change of 21% (23% among films), against a bar of 11% and 64% for predicting no change", "least_change_taken_as_resolved": "26%"}, "refractive index": {"bar": "missed, with an error in a change of 4.1% among films, against a bar of 3.5% and 19% for predicting no change", "least_change_taken_as_resolved": "7%"}, "dielectric constant κ": {"bar": "missed, with an error in a change of 37% (45% among films), against a bar of 15% and 90% for predicting no change", "least_change_taken_as_resolved": "57%"}, "mean bond length": {"bar": "missed, with an error in a change of 2.7% among films, against a bar of 2% and 22% for predicting no change", "least_change_taken_as_resolved": "4%"}, "mean coordination number": {"bar": "missed, with an error in a change of 13% (15% among films), against a bar of 10% and 69% for predicting no change", "least_change_taken_as_resolved": "17%"}}}, "density_g_per_cm3": {"mean": 6.724, "standard_error": 0.023, "cells": 6}, "youngs_modulus_gpa": {"mean": 127.335, "standard_error": 3.625, "cells": 6}, "refractive_index": {"mean": 2.15, "standard_error": 0.006, "cells": 4}, "static_dielectric_constant": {"mean": 15.331, "standard_error": 0.218, "cells": 4}, "mean_coordination": {"mean": 5.849, "standard_error": 0.035, "cells": 6}, "mean_bond_length_angstrom": {"mean": 2.112, "standard_error": 0.002, "cells": 6}, "formation_energy_ev_per_atom": {"mean": -1.772, "standard_error": 0.004, "cells": 6}, "reuss_lower_bound_on_youngs_modulus_gpa": 118.885, "neighbours": {"In": {"O": {"number": 5.792, "median_distance_angstrom": 2.165}}, "O": {"In": {"number": 1.433, "median_distance_angstrom": 2.165}, "Sn": {"number": 1.853, "median_distance_angstrom": 2.071}}, "Sn": {"O": {"number": 5.893, "median_distance_angstrom": 2.071}}}, "notes_on_the_results": {"remarks": ["3 of the 6 melts showed Bragg peaks at first, and ended amorphous only when cooled again, faster.", "HSE06's highest filled and lowest empty levels at Γ, which may be a defect's, lie 2.16, 2.30, 2.13, 2.15 eV apart in the cells. It puts the six levels on each side of the gap 1.10 eV further apart, on average, than r²SCAN does.", "No Tauc gap is given, since the fitted line ends below the cells' lowest transitions.", "The cells' own indices are 2.165, 2.138, 2.146, 2.149, and those cells' mean density is 6.700 g/cm³."]}, "run_times": ["melt and quench on the learned potential PET-MAD-S 1.6, 6 runs (100 to 103 atoms): 2,362 to 6,273 s each on 16 vCPUs (AMD EPYC, Intel Xeon).", "r²SCAN response to a field in our DFT code, 4 runs (100 to 103 atoms): 27 to 35 s each on one H100."]}